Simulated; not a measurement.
{"formula": "Na2SnH2F8", "space_group": "C2/m", "property": "Mössbauer parameters", "of": {"nucleus": "119Sn"}, "method": {"name": "r²SCAN", "program": "dft", "known_error": "In our tests its isomer shifts missed 27 measured ones by 0.12 mm/s on average, and its splittings were typically a quarter off, and too large for tin(II)."}, "notes": ["The parameters are for atoms at rest. Velocities are for the γ ray of 23.87 keV. The splitting has the sign of eQVzz, for the excited level's tabulated quadrupole moment Q of −132 mb (Stone, IAEA, INDC(NDS)-0833, 2021).", "The isomer shift is against CaSnO₃ or SnO₂, from the density at the nucleus by a straight line that is fitted to the measured shifts of 27 sites. How well it ranks similar crystals hasn't been tested.", "Spin–orbit coupling is left out, which can move the gradients at and beside Sn. In our tests it moved some heavy elements' by next to nothing, and Bi's in Bi₂Se₃ by over half.", "The remaining notes are on the crystal's structure and ground state.", "The gap of a halide in r²SCAN is typically 25 to 35% too narrow, by our tests."], "structure": {"cell": {"a": 7.354, "b": 8.196, "c": 5.535, "beta": 114.39}, "sites": [["Na", "4g", 0, 0.2701, 0], ["Sn", "2c", 0, 0, 0.5], ["H", "4i", 0.3555, 0, 0.2736], ["F", "4i", 0.1513, 0, 0.2718], ["F", "4i", 0.4725, 0, 0.2369], ["F", "8j", 0.1664, 0.1704, 0.7393]], "relaxed_in": "r²SCAN", "starting_structure": "a guess, made by putting other elements into another crystal's structure, and relaxing or resizing it with learned potentials"}, "values": {"sites": {"Sn": {"isomer_shift_mm_per_s": -0.28, "quadrupole_splitting_mm_per_s": -0.58, "Vzz_1e21_V_per_m2": 7.02, "asymmetry": 0.09, "Vzz_axis": "at 79° to its shortest bond (to F)"}}}, "ground_state": {"method": "r²SCAN", "program": "dft", "energy_above_hull_meV_per_atom": 0, "magnetic_order": "none"}, "notes_on_the_results": {"notes": ["By Löwdin's projections, Sn's valence shell holds 0.71 s and 1.22 p electrons, of which the p orbital along the axis of Vzz holds 0.40 electrons, and the two across it 0.41 each on average. These counts move charge from anions to cations, so they compare only between sites with like neighbours, and to about 0.03 electron. In our tests an imbalance of under 0.2 electron followed the gradient poorly. In a few test crystals an s electron was worth about +3.6 mm/s of shift, and a p electron −0.4."]}, "run_times": {"this_property": ["r²SCAN single point with electric field gradients (13 atoms, 294 k-points): 21 s on 4 vCPUs (Intel Xeon).", "r²SCAN single point (13 atoms, 294 k-points): 30 s on 4 vCPUs (Intel Xeon).", "Together these used 3.4 vCPU-minutes."]}}